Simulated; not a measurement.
{"material": "amorphous Ta₄₄W₃₃Nb₂₃ oxide", "family": "optical oxide films and glasses", "design": {"base": "Ta", "second": "Nb", "second_percent": 23, "third": "W", "third_percent": 33, "fourth": null, "fourth_percent": 0}, "nominal_atomic_percent": {"Nb": 6.28, "O": 72.71, "Ta": 12.01, "W": 9.0}, "method": "The learned potential PET-MAD-S 1.6 cooled 6 melts of about 99 atoms (starting temperature 4100 to 4400 K) at 91 to 98 K/ps, with its pressure corrected to DFT's, to 45% of their starting temperature, and then to 300 K in a few ps. r²SCAN+rVV10 then relaxed each glass's atoms and volume at 0 K. Springs kept the hot anions from pairing. So fast a quench leaves more disorder than a real glass has, and the composition may really crystallise or unmix. VASP then calculated the cells in r²SCAN+rVV10 at one k-point, without spin. A cell counts as relaxed if no force is over 0.15 eV/Å. A learned potential proposes how the ions follow a strain or a field, and directions in which it slides are pinned. That can leave one cell's modulus a fifth too high. The moduli are Voigt's averages, an upper bound. Neighbours are counted within 1.32 times the cation's usual distance to its three nearest anions, and their means are over the cations. The mean bond length averages each kind of bond's median. The formation energy is from the elements' crystals and molecules, whose runs had their own cutoff and k-meshes, with no correction. The electrons' responses are plain r²SCAN's. The spectrum is of independent electrons on a finer mesh, with the empty bands raised by HSE06's shift. Tauc's line is fitted where α is 30,000 to 200,000 per cm, and no gap is given where it ends well below the cells' lowest transitions. The index is at 633 nm, from ε∞ in a finite field, with that spectrum's dispersion.", "check_against_measurements": {"summary": "Against measurements on dense films and bulk glasses of oxides and oxynitrides, this method's mean error, and its root-mean-square error in a change, were: density 1% low and 5% (45 cases); Young's modulus 18% low and 21% (29 cases); index 1% high and 3% (34 cases); dielectric constant κ 3% low and 37% (76 cases); Tauc gap 13% low and 23% (31 cases, and 1 with no value). Over amorphous materials of all sorts, they were 1% high and 2% for 50 bond lengths, and 1% high and 13% for 53 coordination numbers. No formation energy or thermal conductivity was compared.", "properties": {"density": {"bar": "met", "least_change_taken_as_resolved": "12%"}, "Young's modulus": {"bar": "missed, with an error in a change of 21% (23% among films), against a bar of 11% and 64% for predicting no change", "least_change_taken_as_resolved": "26%"}, "refractive index": {"bar": "missed, with an error in a change of 4.1% among films, against a bar of 3.5% and 19% for predicting no change", "least_change_taken_as_resolved": "7%"}, "dielectric constant κ": {"bar": "missed, with an error in a change of 37% (45% among films), against a bar of 15% and 90% for predicting no change", "least_change_taken_as_resolved": "57%"}, "Tauc gap": {"bar": "missed, with an error in a change of 23%, against a bar of 9% and 39% for predicting no change", "least_change_taken_as_resolved": "26%"}, "mean bond length": {"bar": "missed, with an error in a change of 2.7% among films, against a bar of 2% and 22% for predicting no change", "least_change_taken_as_resolved": "4%"}, "mean coordination number": {"bar": "missed, with an error in a change of 13% (15% among films), against a bar of 10% and 69% for predicting no change", "least_change_taken_as_resolved": "17%"}}}, "density_g_per_cm3": {"mean": 5.674, "standard_error": 0.148, "cells": 6}, "youngs_modulus_gpa": {"mean": 61.18, "standard_error": 3.242, "cells": 5}, "refractive_index": {"mean": 1.996, "standard_error": 0.045, "cells": 4}, "static_dielectric_constant": {"mean": 16.892, "standard_error": 1.114, "cells": 4}, "tauc_gap_ev": {"mean": 4.087, "standard_error": 0.121, "cells": 4}, "mean_coordination": {"mean": 5.451, "standard_error": 0.044, "cells": 6}, "mean_bond_length_angstrom": {"mean": 1.922, "standard_error": 0.004, "cells": 6}, "formation_energy_ev_per_atom": {"mean": -2.67, "standard_error": 0.006, "cells": 6}, "reuss_lower_bound_on_youngs_modulus_gpa": 55.358, "neighbours": {"Nb": {"O": {"number": 5.649, "median_distance_angstrom": 1.952}}, "O": {"Nb": {"number": 0.484, "median_distance_angstrom": 1.952}, "Ta": {"number": 0.931, "median_distance_angstrom": 1.959}, "W": {"number": 0.63, "median_distance_angstrom": 1.844}}, "Ta": {"O": {"number": 5.662, "median_distance_angstrom": 1.959}}, "W": {"O": {"number": 5.037, "median_distance_angstrom": 1.844}}}, "spectrum": {"note": "Near and below the gap it includes the defect states that so fast a quench leaves.", "photon_energy_ev": [3.1, 3.6, 4.1, 4.6, 5.1, 5.6, 6.1, 6.6, 7.1], "epsilon_2": [0.0, 0.0, 0.053, 0.567, 2.117, 3.962, 4.997, 5.158, 4.783]}, "notes_on_the_results": {"remarks": ["Cell 3 gave no elastic constants. They came out unstable, which this method's noise can cause.", "HSE06's highest filled and lowest empty levels at Γ, which may be a defect's, lie 4.07, 4.14, 4.06, 3.82 eV apart in the cells. It puts the six levels on each side of the gap 1.03 eV further apart, on average, than r²SCAN does.", "Tauc's line is fitted to the cells' mean r²SCAN spectrum of independent electrons, raised by that much, where α is 30,000 to 200,000 cm⁻¹. α first reaches 10,000 cm⁻¹ at 4.25 eV and 100,000 cm⁻¹ at 4.85 eV.", "The cells' own indices are 1.975, 2.044, 1.876, 2.084, and those cells' mean density is 5.699 g/cm³."]}, "run_times": ["melt and quench on the learned potential PET-MAD-S 1.6 (with VASP's single points, to correct its pressure), 6 runs (99 atoms): 6,973 to 14,749 s each on 4 vCPUs (AMD EPYC).", "r²SCAN+rVV10 relaxation in VASP, 6 runs (99 atoms): 813 to 7,604 s each on 16 vCPUs (AMD EPYC, Intel Xeon).", "r²SCAN response to a field in VASP, 4 runs (99 atoms): 3,031 to 4,730 s each on 16 vCPUs (AMD EPYC, Intel Xeon).", "r²SCAN+rVV10 force constants in VASP, 4 runs (99 atoms): 703 to 1,380 s each on 16 vCPUs (AMD EPYC, Intel Xeon).", "r²SCAN+rVV10 elastic constants in VASP, 5 runs (99 atoms): 1,314 to 3,713 s each on 16 vCPUs (AMD EPYC, Intel Xeon).", "HSE06 levels in VASP, 4 runs (99 atoms): 272 to 369 s each on 16 vCPUs (AMD EPYC, Intel Xeon).", "r²SCAN optical spectrum in VASP, 4 runs (99 atoms): 906 to 1,223 s each on 16 vCPUs (AMD EPYC).", "r²SCAN+rVV10 elastic constants in VASP, with no result: 2,457 s on 16 vCPUs (AMD EPYC).", "r²SCAN response to a field in VASP (again, by damped steps, as the Born charges had missed their sum rule) (99 atoms): 6,957 s on 16 vCPUs (AMD EPYC)."]}